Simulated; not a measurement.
{"formula": "V2NiGa", "space_group": "P4/mmm", "property": "electric field gradients and quadrupole couplings", "method": {"name": "r²SCAN", "program": "our DFT code", "known_error": "In our tests on 74 crystals, none a known magnet or with a U, 83 quadrupole couplings lay typically 10% from the measured ones, but small ones can be far off, and in four salts with nearly degenerate d orbitals Fe's Mössbauer splittings were mostly 1.6 to 3 times too large."}, "notes": ["The gradients are for atoms at rest. Vzz is the tensor's principal value of largest size. A coupling is the size of eQVzz/h, for the isotope's tabulated quadrupole moment Q (Stone, IAEA, INDC(NDS)-0833, 2021).", "The gradient at Ni is less sure than the known error says. In our repeats of gradients over 0.3 × 10²¹ V/m² that passed our other checks, our DFT code's and VASP's sizes differed by over a quarter at 17 of 48 sites of Ni and 12 of 44 of Ir, against 4% of all others.", "The gradients are those of the magnetic state, whose order, uneven filling of the orbitals or slight distortion can give a site a gradient or an asymmetry that the structure's symmetry forbids. Where it makes a site's atoms differ, the largest is given. An NQR line leaves out the hyperfine field of that order, which would split it.", "The remaining notes are on the crystal's structure and ground state.", "r²SCAN can give a metal moments that are too large, or that the real one lacks, and can choose the wrong order."], "caution": "Some of these results are doubtful; see the notes after them.", "values": {"sites": {"V": {"Vzz_1e21_V_per_m2": -0.62, "asymmetry": 0.89, "isotope": "51V", "quadrupole_coupling_size_MHz": 0.781, "highest_NQR_line_MHz": 0.153}, "Ni": {"Vzz_1e21_V_per_m2": -3.46, "asymmetry": 0.0, "isotope": "61Ni", "quadrupole_coupling_size_MHz": 13.6, "highest_NQR_line_MHz": 6.78}, "Ga": {"Vzz_1e21_V_per_m2": -5.66, "asymmetry": 0.0, "Vzz_axis": "along c", "isotope": "69Ga", "quadrupole_coupling_size_MHz": 23.4, "highest_NQR_line_MHz": 11.7}}}, "structure": {"cell": {"a": 3.545, "c": 4.069}, "sites": [["V", "2e", 0, 0.5, 0.5], ["Ni", "1a", 0, 0, 0], ["Ga", "1c", 0.5, 0.5, 0]], "relaxed_in": "r²SCAN", "starting_structure": "a calculated one from the Alexandria database"}, "ground_state": {"method": "r²SCAN", "program": "our DFT code", "energy_above_hull_meV_per_atom": 12, "magnetic_order": "antiferromagnetic"}, "notes_on_the_results": {"notes": ["By Löwdin's projections, Ga's p orbital along the axis of Vzz holds 1.03 electrons, and the two across it 0.89 each on average. These counts move charge from anions to cations, so they compare only between sites with like neighbours, and to about 0.03 electron. In our tests an imbalance of under 0.2 electron followed the gradient poorly.", "At V and Ni, a coarser mesh of k-points may change the gradient by up to a quarter, or by 0.04 × 10²¹ V/m² where it is small.", "Where the asymmetry is near 1, Vzz's sign and axis say little.", "The remaining notes are on the crystal's structure and ground state.", "Another structure of this formula, one from Alexandria in space group Immm, lies 11 meV per atom below the crystal."]}, "run_times": {"this_property": ["Our DFT code, r²SCAN single point with electric field gradients, 2 runs (8 atoms, spin-polarised): 23 s (1,800 k-points) and 33 s (3,584 k-points) on 16 vCPUs (AMD EPYC).", "Our DFT code, r²SCAN single point (8 atoms, 800 k-points, spin-polarised): 45 s on 4 vCPUs (AMD EPYC).", "Together these used 18 vCPU-minutes."]}}